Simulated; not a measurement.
{"formula": "Hf3N2", "space_group": "R-3c", "property": "electric field gradients and quadrupole couplings", "method": {"name": "r²SCAN", "program": "dft", "known_error": "In our tests on 74 crystals, 83 quadrupole couplings of various elements lay typically 10% from the measured ones, and within 25% four times in five, though small ones can be far off."}, "notes": ["The gradients are for atoms at rest. Vzz is the tensor's principal value of largest size. A coupling is the size of eQVzz/h, for the isotope's tabulated quadrupole moment Q (Stone, IAEA, INDC(NDS)-0833, 2021).", "Spin–orbit coupling is left out, which can move the gradients at and beside Hf. In our tests it moved some heavy elements' by next to nothing, and Bi's in Bi₂Se₃ by over half."], "caution": "Some of these results are doubtful; see the notes after them.", "values": {"sites": {"Hf": {"Vzz_1e21_V_per_m2": 16.3, "asymmetry": 0.35, "isotope": "177Hf", "quadrupole_coupling_size_MHz": 1329, "highest_NQR_line_MHz": 281}, "N": {"Vzz_1e21_V_per_m2": -0.89, "asymmetry": 0.0, "Vzz_axis": "along c", "isotope": "14N", "quadrupole_coupling_size_MHz": 0.44, "highest_NQR_line_MHz": 0.33}}}, "structure": {"cell": {"a": 5.571, "c": 15.437}, "sites": [["Hf", "18e", 0.3265, 0, 0.25], ["N", "12c", 0, 0, 0.1621]], "relaxed_in": "r²SCAN", "starting_structure": "a calculated one from the Alexandria database"}, "ground_state": {"method": "r²SCAN", "program": "dft", "energy_above_hull_meV_per_atom": 54, "magnetic_order": "none"}, "notes_on_the_results": {"notes": ["By Löwdin's projections, N's p orbital along the axis of Vzz holds 1.41 electrons, and the two across it 1.39 each on average. These counts move charge from anions to cations, so they compare only between sites with like neighbours, and to about 0.03 electron. In our tests an imbalance of under 0.2 electron followed the gradient poorly.", "At Hf, a coarser mesh of k-points may change the gradient by up to a quarter, or by 0.04 × 10²¹ V/m² where it is small.", "The remaining notes are on the crystal's structure and ground state.", "The crystal lies 54 meV per atom above another structure of this formula, one from the Materials Project in space group R-3m."]}, "run_times": {"this_property": ["r²SCAN single point with electric field gradients, 2 runs (10 atoms): 13 s (12×12×12 k-mesh) and 23 s (15×15×15 k-mesh) on 16 vCPUs (AMD EPYC).", "r²SCAN single point (10 atoms, 9×9×9 k-mesh): 32 s on 4 vCPUs (AMD EPYC).", "Together these used 12 vCPU-minutes."]}}